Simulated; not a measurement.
{"formula": "Y4ZnIn3", "space_group": "P4/mmm", "property": "orbital make-up of the electronic states", "method": {"name": "r²SCAN, with Löwdin's projections of the states", "program": "our DFT code", "known_error": "In our tests on 61 crystals, our DFT code and VASP agreed within 0.05 eV on a centre and 1 point on a share nine times in ten, but another choice of orbitals often changes a share by 10 to 60% of itself, and typically moves a centre by 0.1 eV, or by 0.3 for an early metal's d and 0.7 for a metal's p."}, "notes": ["Our DFT code projects the states on free atoms' orbitals, made orthogonal by Löwdin's method, and our own script averages over energy, so counts and shares are approximate.", "A shell's centre is the mean energy of the middle 80% of its filled states, over all its element's atoms, and its marks are the means around their 10% and 90% points. Its count includes its share of the bonds, so a formally empty shell has one too.", "In our tests against measurement (in arXiv:1505.05245 and arXiv:2007.11150), r²SCAN put the d states of Zn and Cd 1.6 to 3.2 eV too high.", "Energies are from the Fermi level, and states are counted down to −17 eV. A shell may have gaps between its marks, so its centre is a mean and needn't be a level. Weight in a distant band can pull a mark far out, and the centre too.", "Densities of states are of both spins, and are converged to about 5%, except beside narrow peaks and in dips. Those at the Fermi level are averaged over about 0.1 eV, so beside a steep edge they take in its tail.", "The rest of the states lies in shells that aren't named, such as most elements' outer s, or in no orbital, as between the atoms. Most metals' empty p shells aren't projected on, so their neighbours' counts and shares take in part of that weight.", "The d shell of Y is wide enough to take in part of the neighbours' states, so its weight in the filled states and at the Fermi level can be too high.", "These states are calculated without spin–orbit coupling, which would split In 5p."], "structure": {"cell": {"a": 3.622, "c": 15.507}, "sites": [["Y", "2g", 0, 0, 0.1108], ["Y", "2g", 0, 0, 0.3693], ["Zn", "1c", 0.5, 0.5, 0], ["In", "1d", 0.5, 0.5, 0.5], ["In", "2h", 0.5, 0.5, 0.2382]], "relaxed_in": "r²SCAN", "starting_structure": "a calculated one from the Alexandria database"}, "values": {"filled_shells": {"Y 4d": {"electrons_per_atom": 2.2, "centre_eV": -1.89, "lower_mark_eV": -5.4, "upper_mark_eV": -0.3}, "Zn 3d": {"electrons_per_atom": 9.9, "centre_eV": -7.28, "lower_mark_eV": -7.4, "upper_mark_eV": -7.2}, "In 5s": {"electrons_per_atom": 1.2, "centre_eV": -5.84, "lower_mark_eV": -7.3, "upper_mark_eV": -3.2}, "In 5p": {"electrons_per_atom": 2.3, "centre_eV": -2.14, "lower_mark_eV": -5.3, "upper_mark_eV": -0.6}}, "states_at_the_fermi_level_per_eV_per_atom": 0.49, "mean_states_per_eV_per_atom_in_ranges_from_the_fermi_level": {"−1.5 to 0 eV": 0.61, "−0.3 to 0 eV": 0.54, "0 to 0.3 eV": 0.46, "0 to 1.5 eV": 0.84}, "shares_at_the_fermi_level_percent": {"Y 4d": 79, "In 5p": 12, "In 5s": 2, "the rest": 6}, "states_at_the_fermi_level_per_eV_per_atom_of_its_element": {"Y 4d": 0.77, "Zn 3d": 0.014, "In 5s": 0.031, "In 5p": 0.16}}, "ground_state": {"method": "r²SCAN", "program": "our DFT code", "energy_above_hull_meV_per_atom": 27, "magnetic_order": "none"}, "notes_on_the_results": {"notes": ["Within 1.5 eV of the Fermi level the density of states, per eV and atom and averaged over about 0.1 eV, is highest (1.16) at +0.90 eV. Within 1.5 eV of the Fermi level it is lowest (0.44) at +0.15 eV."]}, "run_times": {"this_property": ["Our DFT code, r²SCAN single point with density of states (8 atoms, 300 k-points, 1,620-point k-mesh for the density of states): 12 s on 16 vCPUs (AMD EPYC)."]}}